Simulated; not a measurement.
{"fragment": "AlH(acac)", "formula": "AlC5H8O2", "abbreviations": {"acac": "acetylacetonate, C5H7O2"}, "face": "Pt(111)", "about": "Part of a network of reactions for the thermal atomic layer deposition of Pt on itself. The slab was cut from the crystal at rev-vdW-DF2's lattice (a = 3.954 Å), and is 6.8 Å thick, with its lowest 50% of atoms held. In rev-vdW-DF2's tests of this slab with Cl, CO and an adatom, a finer k-mesh than the energies' moved an energy of adsorption by up to 0.02 eV (1.5%), a wider cell (where the site was the same) by 0.03 eV (1.7%), and more held layers by 0.04 eV (2.7%), where the percentages are of those energies' mean size.", "method": "Plane-wave PAW DFT. rev-vdW-DF2 made the structures and vibrations, from starts that learned potentials proposed, and r²SCAN+rVV10, optB88-vdW and RPBE are single points on those structures. optB88-vdW is close kin to rev-vdW-DF2, so their agreement shows little, and RPBE has no dispersion, so it binds large fragments too weakly. A star marks what is adsorbed. Each fragment is alone in its cell on a clean face, where a film that grows is crowded and rough. Energies are electronic, with no zero-point energy unless they say so. The slab is Pt76, with its lowest 38 atoms held, in a cell of 1.29 nm² by 25 Å, with a dipole correction. Its k-mesh is 2×2 shifted for structures and 3×3 shifted for energies, which are extrapolated from a Gaussian smearing of 0.2 eV. Each energy had a search for lower electronic states. rev-vdW-DF2's also tested for a magnet, and the other methods have spin only where it found one. Free molecules and solids were relaxed in rev-vdW-DF2 too, in cells and meshes of their own, and each method has one cutoff for them and the slab. Atoms count as bonded within 1.22 times the sum of their covalent radii plus 0.1 Å, and hollows of different stacking aren't told apart. Wavenumbers are with the slab held still, so by the reduced mass the stretch of a bond to one of its atoms is too low, by up to about half where that atom is much the lighter.", "search": "The learned potential PET-MAD relaxed 112 starts, which were made by docking it at random sites. It then tried 96 changes to the lowest. Another learned potential relaxed 144 more starts. DFT relaxed 7 of the proposed structures.", "known_errors": ["Against 9 binding energies of H, O and small molecules on Ru, Rh and Ir, derived from measurements, the mean absolute error was 0.33 eV (29% of the mean size) in rev-vdW-DF2, 0.49 (43%) in r²SCAN+rVV10, 0.33 (29%) in optB88-vdW and 0.29 (25%) in RPBE. In rev-vdW-DF2, all of them were too strong. RPBE's error is mostly that of NH₃ and two alkanes, which it binds too weakly or not at all. In rev-vdW-DF2, 7 differences between them of over 0.2 eV (0.61 on average) were 25% off, and 100% had the right sign. So rev-vdW-DF2 missed our pass mark (0.2 eV and 25%, with differences under 50% off and 85% right in sign). Trends between faces are barely tested. No measured case had a halogen, a precursor or a large ligand, or was on Mo or a compound.", "In all 26 whole reactions that were checked against tabulated enthalpies (of metal halides, carbonyls and RuO₄), all four methods put the way from the gaseous precursor to the film too far uphill, by a mean 1.6 to 1.9 eV a molecule (47% to 57% of the mean size). Their spread doesn't show this error, and how it's shared among the steps is unknown.", "A random 75 early fragments were searched again, about three times as hard and from another seed. In rev-vdW-DF2 that found a state over 0.1 eV lower (3% of a mean formation energy) in 6 of them, by at most 0.8 eV. The larger ones among them had had about 50 to 65 starts on PET-MAD, where later ones have 112."], "first_starts_that_became_something_else_on_PET-MAD": {"Al(acac)* + H*": 82, "AlH(CH3C(O)CC(CH3)O)* + H*": 1}, "formation_energy_eV": {"reaction": "Al(solid) + 5 CH4(g) + 2 H2O(g) → AlH(acac)* + 8 H2(g)", "rev-vdW-DF2": 1.6, "r²SCAN+rVV10": 1.83, "optB88-vdW": 1.24, "RPBE": 4.34, "range": "3.10 eV, 138% of their mean size (0.59 eV without RPBE)", "signs": "agree"}, "in_rev-vdW-DF2": {"bonded": "Al to 1 Pt; C to 1 Pt (×2)", "bonds_to_the_slab_Å": {"Al1–Pt(s)": [2.44], "C6–Pt(s)": [2.24], "C8–Pt(s)": [2.18]}, "own_bonds_Å": {"C2–C6": 1.52, "Al1–O7": 1.81, "C6–O7": 1.34, "C6–C8": 1.51, "C8–C10": 1.45, "C10–C11": 1.5, "Al1–O15": 1.86, "C10–O15": 1.28, "Al1–H16": 1.58}, "bader_charge_e": 0.72, "bader_charges_e": {"Al1": 2.32, "C2": 0.03, "C6": 0.62, "O7": -1.27, "C8": -0.08, "C10": 0.77, "C11": 0.01, "O15": -1.28}, "work_function_eV": {"clean": 5.95, "with_it": 5.2}, "d_band_centre_of_the_bonded_atoms_when_clean_eV": -2.18, "largest_move_of_a_slab_atom_Å": 0.2, "wavenumbers_cm-1": "41 65 80 112 156 183 195 214 244 258 286 318 348 365 385 473 511 538 543 610 629 677 818 885 938 970 981 993 1004 1113 1174 1248 1338 1340 1359 1400 1407 1419 1423 1455 1901 2914 2933 2993 2999 3009 3033 3045", "poses_and_their_eV_above_it_on_the_structures_mesh": [["Al to 3 Pt; C to 1 Pt", 0.0], ["Al to 1 Pt; C to 1 Pt (×2)", 0.0], ["Al to 1 Pt; C to 1 Pt", 0.02], ["Al to 3 Pt; C to 1 Pt (×2); O to 1 Pt", 0.08]], "structure_Å": "Al1 0.00 0.00 2.43; C2 0.14 4.03 3.03; H3 -0.92 4.28 2.92; H4 0.36 3.92 4.11; H5 0.75 4.85 2.63; C6 0.44 2.70 2.36; O7 -0.38 1.73 2.78; C8 1.91 2.38 2.22; H9 2.54 3.26 2.41; C10 2.46 1.17 2.80; C11 3.87 1.15 3.31; H12 4.35 0.20 3.04; H13 3.83 1.20 4.41; H14 4.46 1.99 2.93; O15 1.76 0.11 3.00; H16 -0.82 -1.07 3.26; Pt(s) 0.25 0.12 0.00; Pt(s) -0.05 2.97 0.19; Pt(s) 2.49 1.86 0.19"}, "doubts": ["Some of these results are doubtful; see the notes after them."], "notes_on_the_results": {"doubts": ["It has a pose 0.86 eV lower in rev-vdW-DF2 that counts as broken, though its Al–H distance is only 2.22 Å, so its energy depends on where a bond is taken to end.", "In DFT 3 of its 7 starts didn't stay whole, and the lowest of those became Al(acac)* + H*, so this minimum may be a high and short-lived one, whose energy is no guide to how strongly the face binds it."]}, "run_times": ["a search for a fragment's poses with the learned potential PET-MAD (92 atoms): 1,228 s on 16 vCPUs (AMD EPYC).", "relaxations with a learned potential, and not DFT (92 atoms): 43 s on one shared H100.", "rev-vdW-DF2 relaxation of a slab, 8 runs (76 to 92 atoms): 85 to 1,364 s each on 16 vCPUs (AMD EPYC, Intel Xeon).", "rev-vdW-DF2 single point on a slab, with a search for lower electronic states, 4 runs (76 to 92 atoms): 26 to 1,927 s each on 16 vCPUs (AMD EPYC, Intel Xeon).", "r²SCAN+rVV10 single point on a slab, with a search for lower electronic states, 2 runs (76 to 92 atoms): 201 to 421 s each on 16 vCPUs (AMD EPYC).", "optB88-vdW single point on a slab, with a search for lower electronic states, 2 runs (76 to 92 atoms): 88 to 106 s each on 16 vCPUs (AMD EPYC).", "RPBE single point on a slab, with a search for lower electronic states, 2 runs (76 to 92 atoms): 88 to 122 s each on 16 vCPUs (AMD EPYC, Intel Xeon).", "rev-vdW-DF2 force constants of an adsorbate by finite differences in the DFT code, 3 runs (92 atoms): 586 to 1,121 s each on 16 vCPUs (AMD EPYC, Intel Xeon)."]}